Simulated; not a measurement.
{"formula": "YIr2P", "space_group": "I4_1/amd", "property": "plasma frequency and Fermi velocity", "method": {"name": "r²SCAN", "program": "The DFT code and BoltzTraP2 26.3.1", "known_error": "In our tests on 28 metals, its plasma frequencies missed the measured ones by 13% in the median and were mostly too high, most of all in the magnets Fe and FeSn, at 1.7 and 2.6 times the measured."}, "notes": ["BoltzTraP2 interpolated the bands from 92 irreducible k-points. The sums over the Fermi surface are at 300 K, without spin–orbit coupling. The plasma frequency is Drude's, unscreened. All electrons are taken to have one mean free path λ, which isn't calculated. Correlations that make electrons heavier are left out."], "structure": {"origin_choice": 2, "cell": {"a": 3.966, "c": 35.092}, "sites": [["Y", "8e", 0, 0.25, 0.0503], ["Ir", "4a", 0, 0.75, 0.125], ["Ir", "4b", 0, 0.25, 0.375], ["Ir", "8e", 0, 0.25, 0.2272], ["P", "8e", 0, 0.25, 0.1633]], "relaxed_in": "r²SCAN", "starting_structure": "a calculated one, made by putting other elements into a structure from the Materials Project or the Crystallography Open Database and relaxing it with the learned potential PET-OMat"}, "values": {"plasma_frequency_eV": 2.89, "rms_fermi_velocity_1e5_m_per_s": 3.5, "resistivity_times_mean_free_path_1e-16_ohm_m2": 22.4, "lowest_plasma_frequency_eV": 1.94, "highest_plasma_frequency_eV": 3.26, "resistivity_times_mean_free_path_along_best_axis_1e-16_ohm_m2": 17.3, "resistivity_times_mean_free_path_along_worst_axis_1e-16_ohm_m2": 54.3}, "ground_state": {"method": "r²SCAN", "program": "dft", "energy_above_hull_meV_per_atom": 0, "magnetic_order": "none"}, "notes_on_the_results": {"notes": ["The plasma frequency is 3.26 eV in the ab plane and 1.94 along c, with a root mean square of 2.89. On their own k-mesh, these sums have 0.45 states per eV and atom at the Fermi level.", "The resistivity times λ is 17.3 × 10⁻¹⁶ Ω m² in the ab plane and 54.3 along c, with a harmonic mean of 22.4."]}, "run_times": {"this_property": ["r²SCAN single point with band energies, 3 runs (16 atoms, 200 k-points): from 11 s (bands at 40 k-points) to 29 s (bands at 320 k-points) on 16 vCPUs (AMD EPYC), summing to 55 s.", "BoltzTraP2, band interpolation and Boltzmann transport, 2 runs (16 atoms, 8 bands): 7 s (92 irreducible k-points) and 8 s (40 irreducible k-points) on 4 vCPUs (AMD EPYC).", "Together these used 16 vCPU-minutes."]}}